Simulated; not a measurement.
{"formula": "TbMoO4Br", "space_group": "P-1", "property": "orbital make-up of the electronic states", "method": {"name": "r²SCAN, with Löwdin's projections of the states", "program": "our DFT code", "known_error": "In our tests on 61 crystals, our DFT code and VASP agreed within 0.05 eV on a centre and 1 point on a share nine times in ten, but another choice of orbitals often changes a share by 10 to 60% of itself, and typically moves a centre by 0.1 eV, or by 0.3 for an early metal's d and 0.7 for a metal's p."}, "notes": ["Our DFT code projects the states on free atoms' orbitals, made orthogonal by Löwdin's method, and our own script averages over energy, so counts and shares are approximate.", "A shell's centre is the mean energy of the middle 80% of its filled states, over all its element's atoms, and its marks are the means around their 10% and 90% points. Its count includes its share of the bonds, so a formally empty shell has one too.", "What a shell has below the lowest energy that is counted, as in the 2s bands of N, O and F, is left out, so its count can be short.", "Energies are from the valence-band top, and states are counted down to −12 eV. A shell may have gaps between its marks, so its centre is a mean and needn't be a level. Weight in a distant band can pull a mark far out, and the centre too.", "The shares of the highest filled and the lowest empty state are means over any states that are degenerate with them. Those within 0.3 eV can differ, since a flatter band nearby can outweigh that state.", "The rest of the states lies in shells that aren't named, such as most elements' outer s, or in no orbital, as between the atoms. Most metals' empty p shells aren't projected on, so their neighbours' counts and shares take in part of that weight.", "The d shell of Tb is wide enough to take in part of the neighbours' states, so its weight in the filled states can be too high.", "These states are calculated without spin–orbit coupling, which would split Br 4p.", "The remaining notes are on the crystal's structure and ground state.", "Tb is calculated as trivalent, with its 4f electrons held in the core, so their moment and levels are left out. Its PAW file is pslibrary's, regenerated with an added f projector that was set by agreement with VASP.", "Tb's filled 4f level can really lie above the anions' bands, and narrow the gap greatly.", "The gap in r²SCAN is usually too narrow, unless a real 4f level lies inside it."], "caution": "The crystal's structure or ground state is in some doubt; see the notes after the results.", "values": {"filled_shells": {"Tb 5d": {"electrons_per_atom": 1.2, "centre_eV": -3.94, "lower_mark_eV": -6.0, "upper_mark_eV": -1.5}, "Mo 4d": {"electrons_per_atom": 3.4, "centre_eV": -5.49, "lower_mark_eV": -6.2, "upper_mark_eV": -4.4}, "O 2p": {"electrons_per_atom": 4.7, "centre_eV": -3.82, "lower_mark_eV": -5.9, "upper_mark_eV": -2.2}, "Br 4p": {"electrons_per_atom": 5.4, "centre_eV": -1.4, "lower_mark_eV": -3.0, "upper_mark_eV": -0.8}}, "shares_within_0.3_eV_of_the_valence_band_top_percent": {"Br 4p": 92, "Tb 5d": 5, "O 2p": 1, "the rest": 2}, "shares_within_0.3_eV_of_the_conduction_band_bottom_percent": {"Mo 4d": 54, "O 2p": 26, "Tb 5d": 15, "Br 4p": 1, "the rest": 4}, "shares_of_the_highest_filled_state_percent": {"Br 4p": 92, "Tb 5d": 5, "O 2p": 1, "the rest": 1}, "shares_of_the_lowest_empty_state_percent": {"Mo 4d": 52, "O 2p": 22, "Tb 5d": 21, "Br 4p": 2, "the rest": 3}}, "structure": {"cell": {"a": 6.869, "b": 7.22, "c": 10.972, "alpha": 105.12, "beta": 107.48, "gamma": 93.13}, "sites": [["Tb", "2i", 0.1099, 0.3469, 0.233], ["Tb", "2i", 0.1464, 0.1217, 0.7322], ["Mo", "2i", 0.2317, 0.8131, 0.1335], ["Mo", "2i", 0.2743, 0.5932, 0.6285], ["O", "2i", 0.1037, 0.017, 0.1804], ["O", "2i", 0.1234, 0.649, 0.2012], ["O", "2i", 0.1571, 0.7934, 0.7015], ["O", "2i", 0.1677, 0.7287, 0.96], ["O", "2i", 0.1716, 0.5082, 0.4533], ["O", "2i", 0.2153, 0.4157, 0.7009], ["O", "2i", 0.4591, 0.3504, 0.328], ["O", "2i", 0.501, 0.132, 0.7938], ["Br", "2i", 0.2419, 0.0102, 0.4825], ["Br", "2i", 0.3103, 0.2865, 0.021]], "relaxed_in": "r²SCAN", "starting_structure": "a calculated one from the Materials Project"}, "ground_state": {"method": "r²SCAN", "program": "our DFT code", "energy_above_hull_meV_per_atom": 0, "magnetic_order_without_4f_moments": "none"}, "notes_on_the_results": {"notes": ["The remaining notes are on the crystal's structure and ground state.", "Learned potentials relaxed some other structures of this formula and put them higher, and DFT didn't calculate them, so one may still be lower."]}, "run_times": {"this_property": ["Our DFT code, r²SCAN single point with density of states (28 atoms, 48 k-points, 432-point k-mesh for the density of states): 1.9 min on 16 vCPUs (AMD EPYC)."]}}